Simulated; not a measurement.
{"formula": "BiGa(SeO3)3", "space_group": "P2_12_12_1", "property": "refractive index and optical absorption", "method": {"name": "r²SCAN by independent particles, moved to HSE06's gap, without excitons, local fields, phonons or spin–orbit coupling", "program": "dft", "known_error": "In our tests on 54 crystals with direct gaps over 1.2 eV, it missed the refractive index measured below the gap by 3% on average, while Abbe numbers were about a quarter too high, and absorption near the edge was often only half the measured."}, "notes": ["If p, d or f levels of Bi form a band edge, spin–orbit coupling mixes them, which can brighten a weak or forbidden transition, though not one that parity forbids, and can shrink the spread between polarisations.", "The onsets share the error of HSE06's gap. In our tests on 56 compounds of Tl, Pb or Bi, HSE06 without spin–orbit coupling missed the measured gap by 0.5 eV on average, and was usually too wide.", "The remaining notes are on the crystal's structure and ground state.", "With spin–orbit coupling a gap in r²SCAN is usually too narrow, so it needn't be nearer the real one than the gap without."], "caution": "Some of these results are doubtful; see the notes after them.", "structure": {"cell": {"a": 7.531, "b": 8.63, "c": 12.791}, "sites": [["Bi", "4a", 0.2148, 0.209, 0.0314], ["Ga", "4a", 0.2515, 0.2256, 0.3294], ["Se", "4a", 0.0668, 0.4472, 0.8215], ["Se", "4a", 0.0756, 0.9021, 0.2777], ["Se", "4a", 0.0894, 0.4018, 0.5425], ["O", "4a", 0.039, 0.6414, 0.8264], ["O", "4a", 0.0436, 0.3976, 0.9523], ["O", "4a", 0.0552, 0.08, 0.3336], ["O", "4a", 0.084, 0.6021, 0.5474], ["O", "4a", 0.1189, 0.3784, 0.4126], ["O", "4a", 0.136, 0.8842, 0.9481], ["O", "4a", 0.141, 0.3414, 0.2063], ["O", "4a", 0.1459, 0.9006, 0.7135], ["O", "4a", 0.1689, 0.7898, 0.373]], "relaxed_in": "r²SCAN", "starting_structure": "a calculated one from the Open Quantum Materials Database"}, "values": {"refractive_index_at_long_wavelengths": 1.94, "electronic_permittivity": 3.78, "refractive_index_at_589_nm": 1.99, "refractive_index_at_589_nm_by_polarisation": {"along a": 1.98, "along b": 2.01, "along c": 1.98}, "birefringence_at_long_wavelengths": 0.03, "birefringence_at_589_nm": 0.031, "abbe_number": 30, "onset_of_direct_absorption_at_1_per_μm_eV": 5.13, "onset_above_band_gap_eV": 0.06, "onset_of_direct_absorption_at_10_per_μm_eV": 5.38, "direct_absorption_at_589_nm_per_μm": 0, "efficiency_of_an_ideal_solar_cell_0.5_μm_thick_by_direct_absorption_percent": 0.0}, "ground_state": {"method": "r²SCAN", "program": "dft", "energy_above_hull_meV_per_atom": 0, "magnetic_order": "none"}, "notes_on_the_results": {"notes": ["Every transition is moved up by 0.88 eV, which makes the least direct gap 5.07 eV, as in HSE06. That is also its band gap.", "The transition across r²SCAN's least direct gap, at Γ, is weak: its Kane energy 2|p|²/m is 0.19 eV, as a mean over polarisations (0.00 along a, 0.56 along b and 0.00 along c). The first transition at that point whose mean Kane energy is 1 eV or more lies 0.37 eV higher.", "Some polarisation reaches 1 per μm at 5.07 eV, and at 5.19 eV all of them do, a spread of 0.12 eV. By axis, it is first reached at 5.19 eV along a, 5.07 eV along b and 5.13 eV along c. In between, the strongest absorption falls back to 1.5 per μm, at 5.13 eV.", "Up to 12 eV, the mean ε₂, smoothed by 0.1 eV, has a peak of 4.8 at 6.7 eV.", "Spin–orbit coupling, which is left out, narrows the least direct gap by 0.65 eV, and may move the onsets by as much.", "The remaining notes are on the crystal's structure and ground state.", "The ground state's band edges weren't searched for again with spin–orbit coupling, so its gap with that may be too wide.", "Without spin–orbit coupling, a wide gap in r²SCAN of an oxide of Bi is typically within about 10% of the measured edge of absorption."]}, "run_times": {"this_property": ["HSE06 single point with band energies (56 atoms, 8 k-points, bands at 4 k-points): 60 s on 32 vCPUs (Intel Xeon).", "r²SCAN single point with independent-particle optics (56 atoms, 24 k-points, 12-point k-mesh for the optics, 434 bands, k·p interpolation between the k-points): 76 s on 16 vCPUs (AMD EPYC).", "r²SCAN single point with independent-particle optics (56 atoms, 24 k-points, 1 k-point for the optics, 98 empty bands): 50 s on 16 vCPUs (AMD EPYC).", "Together these used 66 vCPU-minutes."]}}